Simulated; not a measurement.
{"formula": "C14H8CuF4N4O4", "space_group": "P-1", "property": "band gap", "method": {"name": "HSE06, without phonons or spin–orbit coupling", "program": "dft", "known_error": "In our tests on nine magnetic oxides of copper, HSE06's gap was always wider than the measured one, by 1.4 eV on average."}, "notes": ["The least direct gap is taken within one spin.", "HSE06's band edges were sought on its k-mesh, at points where the ground state's bands lie at or near their edges, and where its own levels pointed to a narrower gap. So a place that symmetry doesn't fix is usually taken from those bands, and is only rough.", "Excitations within a partly filled d shell can absorb light far below this gap.", "Coordinates of k are in the reciprocal axes of the conventional cell.", "The remaining notes are on the crystal's structure and ground state.", "r²SCAN binds monovalent Cu in oxides too weakly against divalent Cu and the metal, by about 0.1 eV for each Cu atom in our test against measurement. So it makes Cu₂O unstable against CuO and Cu, though the real one is stable.", "r²SCAN+rVV10 can choose the wrong magnetic order, or give one to a crystal that really has none."], "caution": "The crystal's structure or ground state is in some doubt; see the notes after the results.", "structure": {"cell": {"a": 7.016, "b": 7.125, "c": 7.538, "alpha": 85.08, "beta": 77.52, "gamma": 78.66}, "sites": [["Cu", "1a", 0, 0, 0], ["C", "2i", -0.0031, 0.2036, 0.6477], ["C", "2i", 0.1757, 0.2901, 0.0348], ["C", "2i", 0.2766, 0.8285, 0.434], ["C", "2i", 0.2784, 0.9043, 0.2614], ["C", "2i", 0.3399, 0.4022, 0.0157], ["C", "2i", 0.4256, 0.4798, 0.8494], ["C", "2i", 0.4175, 0.4248, 0.1655], ["O", "2i", 0.0201, 0.3347, 0.1482], ["O", "2i", 0.216, 0.1488, 0.9318], ["N", "2i", 0.1021, 0.7611, 0.4883], ["N", "2i", 0.106, 0.8839, 0.2115], ["H", "2i", 0.0511, 0.7051, 0.6159], ["H", "2i", 0.1396, 0.2404, 0.6425], ["H", "2i", 0.3837, 0.8134, 0.5195], ["H", "2i", 0.3923, 0.9667, 0.1703], ["F", "2i", 0.3584, 0.4636, 0.6997], ["F", "2i", 0.3422, 0.3502, 0.3295]], "relaxed_in": "r²SCAN+rVV10", "starting_structure": "a measured one from the Crystallography Open Database"}, "values": {"band_gap_eV": 3.73, "gap_type": "indirect, but nearly direct", "valence_top_at": "zone-boundary point k = (0.5, 0.5, 0)", "conduction_bottom_at": "zone-boundary point k = (0.5, 0, 0)", "least_direct_gap_eV": 3.76, "least_direct_gap_at": "near k = (0.28, 0.28, 0)", "sizes_of_the_largest_moments_within_atomic_spheres_μB": {"Cu": 0.73}}, "ground_state": {"method": "r²SCAN+rVV10", "program": "dft", "energy_above_hull_meV_per_atom": 275, "band_gap_eV": 1.85, "magnetic_order": "ferromagnetic", "kind_of_order_is_decided_in_this_method": false}, "notes_on_the_results": {"notes": ["Both edges belong to the minority spin.", "The remaining notes are on the crystal's structure and ground state.", "Its volume ends 7% smaller than in the measured structure from which it began. The calculation leaves out thermal and zero-point expansion.", "The magnetic order is undecided, since the lowest states are too close to rank with confidence. The spins lie 7.0 Å or more apart and hardly couple, so they would be paramagnetic at all but the lowest temperatures."]}, "run_times": {"this_property": ["HSE06 single point with band energies (35 atoms, 3×3×3 k-mesh, bands at 8 k-points, spin-polarised): 84 s on 16 vCPUs (AMD EPYC)."]}}